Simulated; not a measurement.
{"formula": "MgZnO2", "space_group": "Pmc2_1", "property": "a dopant's or impurity's charge states, levels and formation energy", "of": {"defect": "Cd on Zn's site"}, "series": ["Guests on Zn's site in MgZnO2 (Pmc2_1)", "Cd on Zn's site in different crystals"], "results": {"r²SCAN": {"method": {"name": "r²SCAN supercell at one k-point, searched from several starting structures in PBEsol, corrected for its size, and set against HSE06's band edges", "program": "VASP 6.6.1 for the supercells and the alignment of the band edges, and our DFT code for the host's permittivities, gap in HSE06 and competing phases, with our own scripts for the search, the relaxations and the size correction", "known_error": "As it's run here, against 16 measured levels of s and p elements on a site (12 in Si or Ge), this method was 0.09 eV off on average, or 7% of the gap (34% at worst), where guessing mid-gap is 31% off. That passed our mark. It gave no value for 2 more. The tests of the method as it's run here weren't blind: the calculation, and our rules for which values count, were refined after results on those cases had been seen, though nothing was fitted to them. Formation energies were checked only for 8 interstitial 3d metals in Si, and were 0.43 eV (16%) from measured ones on average, and mostly too low.", "formation_energies": "They are VASP's, all lowered by 0.06 eV, which is our DFT code's difference from it on single points at a charge of 0, each with its own elements. That is because VASP's PAW files here are lighter."}, "values": {"host_band_gap_in_HSE06_eV": 3.87, "stable_charges": [0], "further_charges_may_be_stable": true, "transition_levels": [], "formation_energy_with_fermi_level_at_valence_band_top_eV": {"0": 0.38}, "formation_energy_with_fermi_level_in_mid_gap_eV": 0.38, "growth_for_these_energies": {"favours_the_defect": "most", "chemical_potentials_from_elements_at_0_K_eV": {"Cd": 0.0, "Zn": -0.77}, "in_equilibrium_with": ["the phases into which the crystal would decompose, in its place", "solid CdO from the Materials Project", "solid ZnO from the Materials Project"]}}, "bader_charges": {"method": "Bader's partition of r²SCAN's density in our DFT code, on VASP's structures and spins, in units of e. They are usually much smaller than formal charges.", "by_the_cell's_charge": {"0": {"guest": 1.17, "atom_that_it_replaces": 1.27, "nearest_neighbours": [{"element": "O", "count": 4, "mean_charge": -1.48, "in_the_perfect_crystal": -1.5}]}}}, "second_code": {"method": "Our DFT code repeated the stable states in r²SCAN as single points on VASP's structures and spins, with its own PAW files and its own energies of the elements. It then searched each for a lower electronic state, with the spin free and the atoms held. The structures, the band edges, any change in a larger supercell and any hydrogen-like estimate are taken from the first calculation, so those aren't checked. For a localised carrier only the closed shell at its structure was repeated, since its energy is taken from that.", "formation_energy_from_the_elements_in_mid_gap": {"VASP_eV": 1.21, "dft_eV": 1.15, "difference_as_percent": -5.0}, "search_by_charge": {"0": "It found no state more than 0.05 eV lower."}}}, "HSE06": {"method": {"name": "HSE06 supercell at one k-point, with the atoms relaxed from where r²SCAN left them after a search in PBEsol, and also from where the other hybrid did, and corrected for its size", "program": "Our DFT code, after the semilocal runs in VASP 6.6.1, with our own scripts for the search, the relaxations and the size correction", "known_error": "As it's run here, against 18 measured levels of s and p elements on a site (13 in Si or Ge), this method was 0.08 eV off on average, or 9% of the gap (36% at worst), and mostly too high, where guessing mid-gap is 32% off. That passed our mark. The tests of the method as it's run here weren't blind: the calculation, and our rules for which values count, were refined after results on those cases had been seen, though nothing was fitted to them."}, "values": {"host_band_gap_eV": 3.87, "stable_charges": [0], "transition_levels": []}}, "DD-RSH-CAM": {"method": {"name": "DD-RSH-CAM supercell at one k-point, with the atoms relaxed from where r²SCAN left them after a search in PBEsol, and also from where the other hybrid did, and corrected for its size", "program": "Our DFT code, after the semilocal runs in VASP 6.6.1, with our own scripts for the search, the relaxations and the size correction", "known_error": "As it's run here, against 16 measured levels of s and p elements on a site (13 in Si or Ge), this method was 0.10 eV off on average, or 10% of the gap (42% at worst), and mostly too high, where guessing mid-gap is 31% off. That passed our mark. It gave no value for 2 more. The tests of the method as it's run here weren't blind: the calculation, and our rules for which values count, were refined after results on those cases had been seen, though nothing was fitted to them."}, "values": {"host_band_gap_eV": 5.73, "stable_charges": [1, 0], "further_charges_may_be_stable": true, "transition_levels": [{"charges": "+1/0", "above_valence_band_eV": 1.14, "below_conduction_band_eV": 4.59}], "capture_of_a_carrier": {"charge_before": 1, "captures": "electron", "zero_phonon_line_eV": 4.59, "relaxation_energy_eV": 1.28, "mean_phonon_energy_meV": 48, "huang_rhys_factor": 26.6, "classical_barrier_to_nonradiative_capture_eV": 2.14, "emission_peak_if_radiative_eV": 3.31, "emission_width_at_300_K_eV": 0.68}}}}, "agreement": "The functionals r²SCAN, HSE06 and DD-RSH-CAM disagree on whether this defect can turn positive (a donor level): in r²SCAN and HSE06 it is stable at a charge of 0; in DD-RSH-CAM at +1 and 0. A level counts here however deep it is, and needn't dope the crystal. In r²SCAN a state at a disputed charge isn't counted, so that difference may not be real. Further charges may be stable in r²SCAN and DD-RSH-CAM. No level has a value in two of them. These results aren't independent: the hybrids start from r²SCAN's structures and spins, or from each other's, and try no other charge, and r²SCAN takes HSE06's band edges.", "formation_energy_from_the_elements_in_mid_gap": {"about": "The guest comes from its element at 0 K, and any atom that it replaces returns to its own, so no compound limits their chemical potentials. The Fermi level is in the middle of HSE06's gap, and each method has its own lowest charge there. The elements have r²SCAN's structures and magnetic orders in each method, but for weak moments and moves worth under 0.05 eV, and any change that r²SCAN found in a larger supercell is added in each. Unless it's noted otherwise, the r²SCAN and rev-vdW-DF2 values are VASP's, shifted by our DFT code's difference from it on single points in r²SCAN. The HSE06 value comes from the same code and supercells as its levels, with no dispersion forces. The rev-vdW-DF2 value comes from single points in VASP on r²SCAN's structures and spins, at each charge within 0.5 eV of the lowest in r²SCAN. HSE06's and rev-vdW-DF2's formation energies haven't been checked against measurements.", "r²SCAN": {"program": "VASP, shifted towards our DFT code", "charge": 0, "energy_eV": 1.15}, "HSE06": {"program": "our DFT code", "charge": 0, "energy_eV": 1.34, "by_charge_with_fermi_level_at_valence_band_top_eV": {"0": 1.34}}, "rev-vdW-DF2": {"program": "VASP, shifted towards our DFT code", "charge": 0, "energy_eV": 1.23}, "agreement": {"on_the_sign": "they agree", "spread_eV": 0.19, "spread_as_percent_of_the_mean_size": 15}}, "explaining_quantities": {"about": "These are for the first supercell, and the charges that came out stable, except those whose energy is only an estimate. Each functional relaxes from the last one's structure, and stops once it's predicted to gain under 8 meV more (16 in r²SCAN, after its first step), so distances may be a few hundredths of an Å off its own minimum, or still the last one's. One k-point can split bonds that should be equal, by as much as 6% for a soft centre in a narrow gap, and so a splitting of that size doesn't show a real distortion. A guest's move off its site may be false too. Orbitals are Kohn–Sham ones at the supercell's one k-point, which misses the band edges, and count from that functional's own valence-band top with no correction for the cell's charge, so they aren't transition levels. The nearest atoms needn't all be bonded.", "host_band_edges_on_r²SCAN's_structure_with_the_mean_potentials_aligned": {"r²SCAN": {"valence_band_top_eV": 0.0, "conduction_band_bottom_eV": 2.66}, "HSE06": {"valence_band_top_eV": -0.92, "conduction_band_bottom_eV": 2.95}}, "host_static_permittivity_in_r²SCAN_principal_values": [6.5, 6.9, 7.7], "r²SCAN": {"moments_and_shares": "within VASP's atomic spheres", "nearest_atoms_of_the_replaced_atom_Å": {"O": [1.97, 1.98, 1.98, 1.99]}, "by_charge": {"+1": {"is_settled": false, "nearest_atoms_Å": {"O": [2.12, 2.12, 2.12, 2.31]}, "guest_off_its_site_Å": 0.17, "largest_move_of_a_host_atom_Å": 0.22, "percent_of_the_trapped_carrier_on_the_guest": 7}, "0": {"no_atom_moved_in_this_functional": true, "nearest_atoms_Å": {"O": [2.16, 2.16, 2.16, 2.19]}, "guest_off_its_site_Å": 0.03, "largest_move_of_a_host_atom_Å": 0.19, "the_cell's_moment_μB": 0, "highest_filled_orbital": {"eV": -0.03, "percent_on_the_guest": 1}, "lowest_empty_orbital": {"eV": 3.42, "percent_on_the_guest": 5}}}}, "HSE06": {"moments_and_shares": "Hirshfeld's and Voronoi's, in our DFT code", "nearest_atoms_of_the_replaced_atom_Å": {"O": [1.97, 1.98, 1.98, 1.99]}, "by_charge": {"0": {"nearest_atoms_Å": {"O": [2.14, 2.14, 2.14, 2.17]}, "guest_off_its_site_Å": 0.03, "largest_move_of_a_host_atom_Å": 0.17, "the_cell's_moment_μB": 0, "highest_filled_orbital": {"eV": -0.01, "percent_on_the_guest": 2}, "lowest_empty_orbital": {"eV": 4.67, "percent_on_the_guest": 4}}}}, "DD-RSH-CAM": {"moments_and_shares": "Hirshfeld's and Voronoi's, in our DFT code", "nearest_atoms_of_the_replaced_atom_Å": {"O": [1.98, 1.98, 1.98, 1.99]}, "by_charge": {"+2": {"is_settled": false, "nearest_atoms_Å": {"O": [2.05, 2.06, 2.2, 2.21]}, "guest_off_its_site_Å": 0.46, "largest_move_of_a_host_atom_Å": 1.03, "the_cell's_moment_μB": 0, "highest_filled_orbital": {"eV": -0.17, "percent_on_the_guest": 0}, "lowest_empty_orbital": {"eV": 6.17, "percent_on_the_guest": 8}}, "+1": {"nearest_atoms_Å": {"O": [2.09, 2.09, 2.09, 2.52]}, "guest_off_its_site_Å": 0.27, "largest_move_of_a_host_atom_Å": 0.25, "the_cell's_moment_μB": 1, "moment_on_the_guest_μB": 0.03, "highest_filled_orbital": {"eV": -0.12, "percent_on_the_guest": 2}, "lowest_empty_orbital": {"eV": 3.45, "percent_on_the_guest": 8}}, "0": {"nearest_atoms_Å": {"O": [2.14, 2.15, 2.15, 2.18]}, "guest_off_its_site_Å": 0.02, "largest_move_of_a_host_atom_Å": 0.17, "the_cell's_moment_μB": 0, "highest_filled_orbital": {"eV": -0.03, "percent_on_the_guest": 3}, "lowest_empty_orbital": {"eV": 6.54, "percent_on_the_guest": 4}}}}}, "structure": {"host": {"relaxed_in": "r²SCAN", "relaxed_by": "our DFT code", "cell": {"a": 3.265, "b": 5.614, "c": 5.153}, "sites": [["Mg", "2a", 0, 0.1706, 0], ["Zn", "2b", 0.5, 0.333, 0.5002], ["O", "2a", 0, 0.1638, 0.6163], ["O", "2b", 0.5, 0.3324, 0.1146]], "starting_structure": "an ordered model of a disordered alloy, made by putting other elements into a structure from the Materials Project or the Crystallography Open Database and relaxing it with the learned potential PET-OMat"}, "defect_in_r²SCAN": {"supercell_vectors_Å": [[-6.529, 5.614, 5.153], [-6.529, 5.614, -5.153], [-6.529, -5.614, 5.153]], "the_16_nearest_atoms_from_the_guest_by_charge_Å": {"+1, not settled": [["O", -1.78, -1.07, 0.43], ["O", 0.0, 2.08, 0.42], ["O", 1.78, -1.07, 0.43], ["O", 0.0, 0.01, -2.31], ["O", 0.0, -0.03, 2.87], ["Zn", 0.0, 1.92, 2.42], ["Mg", -1.68, -0.98, 2.42], ["Mg", 1.68, -0.98, 2.42], ["Mg", 1.68, 2.84, -0.19], ["Mg", -1.68, 2.84, -0.19], ["Zn", -3.34, -0.01, -0.18], ["Zn", 3.34, -0.01, -0.18], ["Mg", -1.66, -2.92, -0.2], ["Mg", 1.66, -2.92, -0.19], ["Zn", 0.0, 1.93, -2.77], ["Mg", 1.69, -0.97, -2.78]], "0": [["O", 0.0, 2.07, 0.62], ["O", 1.78, -1.04, 0.65], ["O", -1.79, -1.04, 0.64], ["O", 0.0, 0.0, -2.19], ["O", 0.0, 0.0, 3.1], ["Mg", -1.66, -0.93, 2.59], ["Mg", 1.65, -0.93, 2.6], ["Zn", 0.0, 1.92, 2.59], ["Mg", 1.65, -0.92, -2.66], ["Mg", -1.65, -0.92, -2.65], ["Zn", 0.0, 1.91, -2.64], ["Mg", 1.65, 2.84, -0.03], ["Mg", -1.65, 2.84, -0.03], ["Zn", 3.3, 0.0, -0.03], ["Zn", -3.3, 0.0, -0.03], ["Mg", 1.66, -2.86, -0.03]]}}}, "notes": {"on all the methods": ["Charges from +2 to −2 were calculated, in a supercell of 64 atoms whose images lie 10.0 Å apart. There, at one mean-value k-point, away from Γ, VASP relaxed 29 defect structures with PBEsol, and then, with r²SCAN, the best at each charge that the defect held. A relaxation stops, often at its first step in the second functional, once it is predicted to gain under 4 meV more in the first or 8 meV in the second (16 after its first step), and that gain is counted. One that runs out of steps may have up to 50 meV left. The size correction (after Kumagai and Oba) uses a static permittivity of 6.5 to 7.7 by axis. Of the structures in PBEsol, 4 began from random distortions, at a charge of 0. Where PBEsol left other forms near the best there, the lowest few were relaxed in r²SCAN too. That stage found no clearly lower state that is counted.", "An electron that might trap itself beside it wasn't sought.", "Only the nearest neighbours are listed, so longer bonds may be left out.", "Every value leaves out spin–orbit coupling, which in r²SCAN hardly changes the host's gap.", "The host was relaxed with its symmetry kept. On a coarser k-mesh that both codes took, VASP's gap with the supercell's PAW files differs from our DFT code's in HSE06 by −0.040 eV (−1.0%), and in DD-RSH-CAM by −0.059 eV (−1.0%). The conduction-band bottom is set by our DFT code's gap, so depths below it from VASP's cells would change by as much against VASP's own.", "DD-RSH-CAM's share of exact exchange comes from the electronic permittivity in r²SCAN, and wasn't made self-consistent. Fitted to the screening in the random-phase approximation on r²SCAN's bands, its inverse range is 1.39 Å⁻¹.", "The search can still miss a lower structure. In 91 settled defects of a random sample, twelve further random starting structures at each charge that they held lowered the least energy at some Fermi level by over 0.1 eV in 11, in r²SCAN's first supercell. The median of those falls was 0.4 eV (17% of the gap), and the largest 1.9 eV. Counting unstable charges too, 27 of 424 states fell by over 0.1 eV. This record's values include no such further random structures.", "To scale any error here, 0.1 eV is 2.6% of this crystal's gap in HSE06. The tests and other runs of ours that the methods' notes cite mostly used earlier builds of the programs."], "on r²SCAN": ["Aligned by the mean electrostatic potential, HSE06's valence-band top lies 0.92 eV below r²SCAN's, and its conduction-band bottom 0.29 eV above r²SCAN's, whose gap is 2.66 eV with the supercell's settings. Unless it is said below, a deep level stays put while those edges move, so its depth changes by that edge's shift.", "With r²SCAN, VASP also ran the states that are stable or nearly so in a larger supercell, of 160 atoms whose images lie 13.1 Å apart, but at a charge of +1, a carrier that was held in the first cell didn't stay localised there by our test, which can be too strict. So they all keep the first cell's energies, of which that state's is less sure than usual. In the larger cell the trapped hole kept 11% of its orbital on its leading atom, against 41% in the first. So it isn't settled that the hole traps itself, and its trapped structure may come from the first cell's small size.", "At a charge of 0, it has 4 O at 2.16 to 2.19 Å, where Zn had 4 O at 1.98 Å. At a charge of +1 the defect has the localised hole. 41% of its orbital is on one O, with 10% on another O, 10% on one Zn and 7% on one Cd nearby. The first O's 2 bonds to Mg, of 1.94 Å, lengthen by 0.07 Å, its bond to Zn, of 1.97 Å, hardly changes, and its bond to Cd, of 2.19 Å, lengthens by 0.12 Å.", "These energies put the crystal 51 meV per atom above its competing phases of other formulas, so it is taken as level with them, which narrows the chemical potentials' range or fixes them.", "These further numbers aren't settled. The distortion that traps the hole costs 0.66 eV, so that its light would peak at 3.10 eV.", "At a charge of +1 the hole was trapped only in the first supercell, so it may be shallow, and that charge's energy and levels aren't settled. Whether a charge more positive than 0 is stable isn't known, since that turns on an energy that this method can't give.", "These numbers aren't settled, and are only for information. With the Fermi level at the valence-band top, the formation energy came out at 1.90 eV at a charge of +2 and 0.28 eV at +1. A localised carrier's energy is from an orbital of the distorted cell without it, and moves with its band edge from r²SCAN to HSE06. Counted from the valence-band top, the runs put the level (+1/0) at 0.10 eV.", "O₂ is taken as no richer than at 1000 K and 1 bar, and all else is at 0 K. No growth is in equilibrium with so unstable a crystal. ", "HSE06 often makes so wide a gap too narrow, by a few tenths of an eV or, in the widest, by over 2 eV, so levels may lie further from one edge or both than is given, and one just inside the true gap may be missed. The edges' error also passes into the formation energies of charged states, and of those with a shallow or localised carrier.", "The chemical potentials rest on energies at 0 K in r²SCAN, by our DFT code, of the elements, the host and any competing phases, each relaxed within its symmetry and searched for lower magnetic states in small cells. Those phases were picked from lists of known and predicted crystals by earlier calculations and learned potentials' estimates, so one may have been missed. Unmeasured cells that seem to be only the host with a little of the guest weren't counted.", "The formation energy depends only on the difference between the two chemical potentials, and other pairs may give the same."], "on HSE06": ["Our DFT code then relaxed the perfect cell and four of the defect's structures in HSE06, on the same lattice. The perfect cell's atoms moved by up to 0.01 Å, which gained 0.01 eV, and the defect's structures were given the same moves beforehand. The valence-band top and the gap of 3.87 eV are HSE06's by our DFT code for the crystal's own cell, whose atoms were relaxed likewise, but on a k-mesh and with its symmetry kept. That hardly changed the gap.", "At each structure's end our DFT code searched for a lower electronic state, with the net spin free. The atoms were held in that search, so it can miss a state that is lower only once they have moved. For the states that count it found none more than 0.03 eV lower.", "At a charge of +1 the defect was also relaxed from the structure and spin that it has in DD-RSH-CAM, which gave no clearly lower state that it holds tightly.", "With r²SCAN, VASP also ran the states that are stable or nearly so in a larger supercell, of 160 atoms whose images lie 13.1 Å apart, but at a charge of +1, a carrier that was held in the first cell didn't stay localised there by our test, which can be too strict. So they all keep the first cell's energies, of which that state's is less sure than usual.", "The defect is neutral at every Fermi level, with no level found in the gap. No positive state was found to be stable in the gap (though the crossing (+1/0) lies only 0.27 eV inside the valence band). No negative state was found to be stable in the gap.", "Counting from the valence-band top, the study from r²SCAN's energies, in the same gap, has (+1/0) at 0.10 eV. That study's energy at a charge of +1 isn't plain r²SCAN's, whose self-interaction tends to spread a carrier. The trapped hole's energy is taken from its orbital, as calculated in the same structure without that carrier. Not all of that study's levels are settled.", "At a charge of 0, it has 4 O at 2.14 to 2.17 Å, where Zn had 4 O at 1.98 Å.", "The defect's own relaxation in HSE06 gained 0.04 eV at +2, 0.04 eV at +1 and 0.00 eV at 0.", "HSE06 often makes so wide a gap too narrow, by a few tenths of an eV or, in the widest, by over 2 eV, so levels may lie further from one edge or both than is given, and one just inside the true gap may be missed."], "on DD-RSH-CAM": ["Our DFT code then relaxed the perfect cell and four of the defect's structures in DD-RSH-CAM, on the same lattice. The perfect cell's atoms moved by up to 0.01 Å, which gained 0.01 eV, and the defect's structures were given the same moves beforehand. The valence-band top and the gap of 5.73 eV are DD-RSH-CAM's by our DFT code for the crystal's own cell, whose atoms were relaxed likewise, but on a k-mesh and with its symmetry kept. That widened the gap by 0.01 eV. DD-RSH-CAM's share of exact exchange falls from 100% at short range to 30% at long range, which is the inverse of the crystal's electronic permittivity, and is half way between at 0.3 Å.", "At a charge of +2, some of the holes are in a bond between the host's own O atoms. In DD-RSH-CAM the lowest such bond that we found in the perfect crystal, calculated likewise, has its own level (+2/0) 0.93 eV above the valence-band top. The defect's state in DD-RSH-CAM lies 0.43 eV higher than it would with such holes in such bonds far away (by that bond's energy in the first supercell), so they are taken as the host's, and that method counts no charge from +2 up. Whether a charge more positive than +1 is stable isn't known.", "At each structure's end our DFT code searched for a lower electronic state, with the net spin free. The atoms were held in that search, so it can miss a state that is lower only once they have moved. For the states that count it found none more than 0.03 eV lower.", "At a charge of +1 the defect was also relaxed from the structure and spin that it has in HSE06, which gave no clearly lower state that it holds tightly.", "With r²SCAN, VASP also ran the states that are stable or nearly so in a larger supercell, of 160 atoms whose images lie 13.1 Å apart, but at a charge of +1, a carrier that was held in the first cell didn't stay localised there by our test, which can be too strict. So they all keep the first cell's energies, of which that state's is less sure than usual.", "As the Fermi level rises through the gap, the defect's charge seems to go from +2 to +1, then 0. (+2/+1) isn't settled, and came out 0.18 eV above the valence-band top and 5.55 eV below the conduction-band bottom. (+1/0) lies 1.14 eV above the valence-band top and 4.59 eV below the conduction-band bottom. No negative state was found to be stable in the gap.", "Counting from the valence-band top, the study from r²SCAN's energies, in HSE06's gap of 3.9 eV, has (+1/0) at 0.10 eV. That puts (+1/0) 3.77 eV below HSE06's conduction-band bottom. That study's energy at a charge of +1 isn't plain r²SCAN's, whose self-interaction tends to spread a carrier. The trapped hole's energy is taken from its orbital, as calculated in the same structure without that carrier. Not all of that study's levels are settled.", "At a charge of 0, it has 4 O at 2.14 to 2.18 Å, where Zn had 4 O at 1.98 Å. At a charge of +1, with one unpaired electron and 82% of the atoms' spin on one O, it has 4 O at 2.09 to 2.52 Å, where Zn had 4 O at 1.98 Å, and lies 0.3 Å off the site. At a charge of +2, it has 4 O at 2.05 to 2.21 Å, where Zn had 4 O at 1.98 Å, and lies 0.5 Å off the site, and 2 O atoms have moved 1.0 Å off their sites, and two O have formed a bond of 1.48 Å.", "The defect's own relaxation in DD-RSH-CAM gained 0.11 eV at +2, 0.23 eV at +1 and 0.01 eV at 0.", "At a charge of +1 the defect can capture an electron from the conduction-band bottom, which frees 4.59 eV. The atoms then move, by 3.2 amu^½ Å in mass-weighted distance, and give 1.28 eV to phonons, so the emission peaks at 3.31 eV. Of that relaxation, 0.34 eV is the correction for the cell's size, mostly for the ions' polarisation beyond it. The motion and its forces are only those within the cell. By the forces that set off that motion, the phonons' mean energy is 48 meV, and so the Huang–Rhys factor is 27. That makes the band 0.59 eV wide at half its height in the cold, and 0.68 eV at 300 K. The two states' parabolas cross 2.1 eV up, which is the classical barrier to capture without light. Any error in DD-RSH-CAM's gap passes into these energies. Stiff modes rule the phonons' mean energy, so the Huang–Rhys factor is a lower bound. This hybrid's light, as it's calculated here, wasn't checked against measurement. In r²SCAN a carrier at a charge of +1 didn't stay localised in the larger supercell. The hybrid wasn't run there, so the first cell's small size may be what holds its own, and this capture's numbers are less sure.", "That near the valence-band top, and at so high a charge, (+2/+1) may not lie in the gap at all, given the error of the correction for the cell's size.", "In our tests on oxides of Zn, Cd or main-group metals, DD-RSH-CAM's gap was usually wider than the measured one, in nine of them by 0.7 eV on average. So this gap may be too wide, and levels may lie nearer one edge or both than is given.", "The search can miss holes that are trapped on separate anions, and the hybrid was given a further start for them only where its notes say so, on one choice of atoms. So a state with several holes may lie lower than any here, by some tenths of an eV or more, which would move or add levels on the valence band's side.", "This Cd has no valence electron left to give once the defect's charge is 0, so at +2 the further holes are on the host's atoms."]}, "run_times": ["HSE06 single point, with a search for lower states, in our DFT code (64 atoms): 159 s on 8 vCPUs (AMD EPYC).", "HSE06 relaxation, with a search for lower states, in our DFT code, 5 runs (64 atoms): 133 to 1,318 s each on 8 vCPUs (AMD EPYC, Intel Xeon).", "HSE06 band edges of the host in our DFT code (8 atoms): 12 s on 16 vCPUs (AMD EPYC).", "HSE06 relaxation of the host's own cell in our DFT code (8 atoms): 16 s on 8 vCPUs (AMD EPYC).", "HSE06 band edges of the host in our DFT code (8 atoms): 24 s on 8 vCPUs (AMD EPYC).", "DD-RSH-CAM single point, with a search for lower states, in our DFT code, 2 runs (64 atoms): 240 to 360 s each on 8 vCPUs (AMD EPYC, Intel Xeon).", "DD-RSH-CAM relaxation, with a search for lower states, in our DFT code, 5 runs (64 atoms): 191 to 2,245 s each on 8 vCPUs (AMD EPYC, Intel Xeon).", "DD-RSH-CAM band edges of the host in our DFT code (8 atoms): 14 s on 16 vCPUs (AMD EPYC).", "DD-RSH-CAM relaxation of the host's own cell in our DFT code (8 atoms): 81 s on 8 vCPUs (Intel Xeon).", "DD-RSH-CAM band edges of the host in our DFT code (8 atoms): 54 s on 8 vCPUs (Intel Xeon).", "HSE06 single point of a reference in our DFT code, 2 runs (2 atoms): 28 to 36 s each on 8 vCPUs (AMD EPYC).", "r²SCAN single point, with a search for lower states, in our DFT code, 3 runs (64 atoms): 29 to 90 s each on 8 vCPUs (AMD EPYC, Intel Xeon).", "r²SCAN single point of a reference in our DFT code, 2 runs (2 atoms): 3 to 6 s each on 8 vCPUs (AMD EPYC)."]}